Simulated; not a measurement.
{"material": "GaN with Sc on 25% of the cation sites, as a (0001) film at +1% biaxial strain", "wanted": "its permittivity, stiffness and piezoelectric constants", "series": ["GaN with n Sc on cation sites, in a cell of 48 formula units, as a film at +1% strain: the number n changes", "GaN with 12 Sc on cation sites, in a cell of 48 formula units, as a film: the strain changes"], "method": "Plane-wave PAW DFT in our DFT code, at 0 K, in a neutral periodic cell of 48 formula units, Ga36Sc12N48, with a smooth cutoff centred at 570 eV (510 in HSE06). Structures were searched with the learned potential PET-MAD, and relaxed on the forces of r²SCAN+rVV10. The cations are in one fixed quasi-random arrangement. The film is a bulk cell with no surfaces, whose plane is held at this strain from the same composition's stress-free wurtzite phase (positive is tensile). Its height is free. Values in r²SCAN, PBEsol and LDA are each relaxed again in that functional, on its own lattice. Gaps are between the last filled and the first empty level on four k-points that include Γ, after a search for lower electronic states, and HSE06's are on the r²SCAN+rVV10 structures. Optical permittivities and Born charges are by perturbation theory, on k-points that our DFT code refines. The ions' harmonic response, the stiffness and the Berry phases are by finite differences on a shifted 2×2×2 k-mesh.", "definitions": "Permittivities are relative and at fixed strain, stiffnesses are at fixed field, and piezoelectric constants are the proper ones. All are those of one domain, with no part from moving walls, hopping defects or a change of phase. Axis 3 is c, from a cation to the anion that it bonds along c, and the tensors are averaged about it. d33f = e33/C33 and e31f = e31 − e33·C13/C33 are a clamped film's, kt² = e33²/(e33² + ε₀·ε33·C33), and the sound speed is the longitudinal one at open circuit. Stiffnesses are the slopes of the stress in the strained state, and C13 is that of σ3. The effective polar frequency is that at which one vibration with all the Born charges' strength would give the ions' part of the permittivity. The shifts are means along axis 3, for a field or a strain along it, and linearity is tested only there. Coordinations are Hoppe's effective ones.", "known_errors": ["Mean errors of r²SCAN+rVV10 against measurements at room temperature, with marks that were set beforehand: undoped wurtzites' stiffness, 5% on 15 values (mark 10%); undoped wurtzites' piezoelectric constants, 17% on 6 values (mark 20%); undoped wurtzites' static permittivity, 8% on 5 values (mark 15%); d33 in wurtzite alloys other than AlScN, 57% on 4 values (mark 30%), which misses; their gain in d33, 37% on 6 changes with doping (mark 50%); wurtzites' optical permittivity, 12% on 11 values (mark 10%) and 37% on 5 changes with doping (mark 50%), which misses.", "For GaN alone, the sizes were off by these amounts: static permittivity +0 to +1% (2 values); stiffness −2 to +5% (5 values); optical permittivity +1% (1 value).", "Most alloys' measured values are films' or resonators', and laboratories differ by up to about half, so that error may not all be the method's. Strained films, GaN's piezoelectric constants and hosts other than AlN, GaN and ZnO weren't checked against measurements.", "Against denser k-meshes, in three alloys, the semilocal permittivities, stiffnesses and e33 moved by 0.2% at most, and the shears' e by under 2%.", "In 8 polar cells VASP, along our DFT code's patterns of shifts, differed on average by 12.6% in the ions' part of ε33, 1.2% in e33 and 0.3% in C33.", "In 12 nitride alloys, the standard deviation between two or three quasi-random arrangements was 0 to 8% in e33, 1 to 12% in d33f and 0 to 5% in ε33."], "phases": {"wurtzite": {"static_permittivity_33": {"r²SCAN+rVV10": 13.06, "r²SCAN": 13.1, "PBEsol": 13.81, "LDA": 13.43}, "static_permittivity_11": {"r²SCAN+rVV10": 10.63, "r²SCAN": 10.71, "PBEsol": 11.23, "LDA": 10.89}, "optical_permittivity_33": {"r²SCAN+rVV10": 5.86, "r²SCAN": 5.84, "PBEsol": 6.39, "LDA": 6.26}, "optical_permittivity_11": {"r²SCAN+rVV10": 5.73, "r²SCAN": 5.72, "PBEsol": 6.21, "LDA": 6.1}, "e33_C_per_m2": {"r²SCAN+rVV10": 1.8, "r²SCAN": 1.71, "PBEsol": 1.77, "LDA": 1.89}, "e31_C_per_m2": {"r²SCAN+rVV10": -0.47, "r²SCAN": -0.43, "PBEsol": -0.45, "LDA": -0.5}, "e15_C_per_m2": {"r²SCAN+rVV10": -0.22, "r²SCAN": -0.19, "PBEsol": -0.21, "LDA": -0.24}, "d33f_pm_per_V": {"r²SCAN+rVV10": 7.29, "r²SCAN": 6.86, "PBEsol": 7.55, "LDA": 7.66}, "e31f_C_per_m2": {"r²SCAN+rVV10": -1.32, "r²SCAN": -1.2, "PBEsol": -1.29, "LDA": -1.42}, "thickness_coupling_kt2_percent": {"r²SCAN+rVV10": 10.2, "r²SCAN": 9.2, "PBEsol": 9.9, "LDA": 10.8}, "C33_GPa": {"r²SCAN+rVV10": 248, "r²SCAN": 248, "PBEsol": 234, "LDA": 246}, "C11_GPa": {"r²SCAN+rVV10": 291, "r²SCAN": 288, "PBEsol": 276, "LDA": 293}, "C12_GPa": {"r²SCAN+rVV10": 133, "r²SCAN": 128, "PBEsol": 126, "LDA": 137}, "C13_GPa": {"r²SCAN+rVV10": 117, "r²SCAN": 113, "PBEsol": 111, "LDA": 121}, "C44_GPa": {"r²SCAN+rVV10": 85, "r²SCAN": 86, "PBEsol": 80, "LDA": 83}, "sound_speed_along_c_km_per_s": {"r²SCAN+rVV10": 7.21, "r²SCAN": 7.2, "PBEsol": 7.01, "LDA": 7.12}, "gap_eV": {"r²SCAN+rVV10": 2.67, "r²SCAN": 2.68, "PBEsol": 2.24, "LDA": 2.44, "HSE06": 3.49}, "lattice_constants_A": {"r²SCAN+rVV10": [3.3, 5.145], "r²SCAN": [3.306, 5.161], "PBEsol": [3.301, 5.149], "LDA": [3.271, 5.099]}, "what_explains_them_in_r²SCAN+rVV10": {"c_over_a": 1.559, "mean_u": 0.3876, "least_and_most_buckling_of_a_column_A": [0.43, 0.63], "volume_per_cation_site_A3": 24.25, "density_g_per_cm3": 5.308, "by_element": {"Ga": {"coordination": 4.0, "bond_A": 1.963, "bader_charge_e": 1.65, "born_charge_11_33_e": [2.7, 2.8], "shift_against_N_pm_per_MV_per_cm": 0.27, "shift_against_N_pm_per_percent_of_strain": 0.92}, "Sc": {"coordination": 4.0, "bond_A": 2.085, "bader_charge_e": 1.9, "born_charge_11_33_e": [3.0, 3.35], "shift_against_N_pm_per_MV_per_cm": 0.46, "shift_against_N_pm_per_percent_of_strain": 2.49}, "N": {"coordination": 3.9, "bond_A": 1.986, "bader_charge_e": -1.71, "born_charge_11_33_e": [-2.78, -2.93]}}, "mean_stress_in_the_plane_GPa": 3.2, "effective_polar_frequency_11_33_per_cm": [532, 464], "ions'_part_of_the_permittivity_33": {"linear": 7.2, "between fields of ±1 MV/cm": 7.2}, "with_the_ions_clamped": {"e33_C_per_m2": -0.82, "C33_GPa": 370}, "ions'_part_of_e33_C_per_m2": {"linear": 2.63, "between strains of ±0.5%": 2.63}}}}, "changes": {"from": "GaN with Sc on 25% of the cation sites, as a (0001) film at 0% biaxial strain", "the wurtzite phase's static permittivity along c": {"r²SCAN+rVV10": 0.56, "r²SCAN": 0.53, "PBEsol": 0.6, "LDA": 0.61, "methods_agree_on_the_sign": "yes"}, "the wurtzite phase's e33, in C/m²": {"r²SCAN+rVV10": 0.28, "r²SCAN": 0.28, "PBEsol": 0.29, "LDA": 0.31, "methods_agree_on_the_sign": "yes"}, "the wurtzite phase's d33 with its plane clamped, in pm/V": {"r²SCAN+rVV10": 1.65, "r²SCAN": 1.55, "PBEsol": 1.78, "LDA": 1.78, "methods_agree_on_the_sign": "yes"}, "the wurtzite phase's thickness coupling kt², in %": {"r²SCAN+rVV10": 3.0, "r²SCAN": 2.8, "PBEsol": 3.1, "LDA": 3.2, "methods_agree_on_the_sign": "yes"}, "the wurtzite phase's C33, in GPa": {"r²SCAN+rVV10": -21, "r²SCAN": -22, "PBEsol": -22, "LDA": -23, "methods_agree_on_the_sign": "yes"}}, "r²SCAN+rVV10_structure_of_the_wurtzite_phase": {"cell_A": [[9.899, 0.0, 0.0], [0.0, 11.43, 0.0], [0.0, 0.0, 10.289]], "fractional_positions": {"Ga": "0.9988 0.0036 0.0006; 0.1628 0.2513 0.0011; 0.9993 0.1639 0.2518; 0.1624 0.4132 0.2494; 0.9946 0.0008 0.5024; 0.1556 0.2528 0.5020; 0.9953 0.1689 0.7520; 0.1601 0.4169 0.7523; 0.9998 0.4992 0.0002; 0.0021 0.6697 0.2531; 0.1577 0.9177 0.2549; 0.9953 0.4985 0.5028; 0.1580 0.7519 0.5055; 0.9922 0.6647 0.7490; 0.1605 0.9197 0.7487; 0.3308 0.1724 0.2596; 0.5031 0.4101 0.2563; 0.5081 0.2482 0.5024; 0.3335 0.4973 0.0059; 0.5011 0.7485 0.9981; 0.5064 0.9199 0.2546; 0.5089 0.7506 0.5036; 0.5025 0.9141 0.7479; 0.8357 0.2484 0.0014; 0.6687 0.1617 0.2552; 0.6729 0.9978 0.5045; 0.8338 0.2497 0.5029; 0.6744 0.1652 0.7498; 0.8370 0.4170 0.7538; 0.6660 0.5016 0.9992; 0.8373 0.7489 0.0013; 0.8369 0.9187 0.2526; 0.6758 0.5013 0.5041; 0.8340 0.7503 0.5014; 0.6754 0.6704 0.7534; 0.8391 0.9153 0.7502", "Sc": "0.1574 0.7507 0.9915; 0.3298 0.0012 0.0061; 0.5016 0.2537 0.9994; 0.3328 0.9958 0.4839; 0.3283 0.1648 0.7379; 0.5047 0.4189 0.7409; 0.3312 0.6716 0.2456; 0.3286 0.4965 0.4875; 0.3332 0.6673 0.7424; 0.6720 0.9958 0.9930; 0.8354 0.4135 0.2443; 0.6687 0.6695 0.2438", "N": "0.9995 0.0024 0.1914; 0.1635 0.2483 0.1929; 0.9966 0.1644 0.4419; 0.1497 0.4119 0.4377; 0.9977 0.0048 0.6917; 0.1509 0.2557 0.6905; 0.9988 0.1686 0.9424; 0.1656 0.4171 0.9442; 0.0093 0.5072 0.1890; 0.1579 0.7579 0.1931; 0.9979 0.6641 0.4442; 0.1498 0.9123 0.4434; 0.9983 0.5006 0.6932; 0.1525 0.7544 0.6981; 0.9870 0.6574 0.9369; 0.1576 0.9246 0.9378; 0.3315 0.0028 0.2168; 0.5011 0.2450 0.2038; 0.3307 0.1796 0.4528; 0.5144 0.4131 0.4494; 0.3326 0.9872 0.6889; 0.5117 0.2430 0.6928; 0.3253 0.1721 0.9409; 0.5000 0.4267 0.9424; 0.3341 0.4886 0.2025; 0.5000 0.7624 0.1873; 0.3325 0.6784 0.4529; 0.5160 0.9119 0.4435; 0.3220 0.4938 0.6874; 0.5143 0.7512 0.6925; 0.3373 0.6614 0.9505; 0.4969 0.9089 0.9370; 0.6697 0.9995 0.1963; 0.8334 0.2382 0.1911; 0.6707 0.1629 0.4458; 0.8338 0.4145 0.4464; 0.6716 0.9985 0.6970; 0.8339 0.2521 0.6928; 0.6763 0.1698 0.9383; 0.8336 0.4150 0.9475; 0.6578 0.4949 0.1885; 0.8448 0.7564 0.1908; 0.6705 0.6648 0.4456; 0.8344 0.9155 0.4432; 0.6820 0.5080 0.6942; 0.8352 0.7529 0.6908; 0.6700 0.6682 0.9468; 0.8467 0.9098 0.9389"}}, "run_times": ["one phase's search with PET-MAD, and its r²SCAN+rVV10 relaxations in our DFT code, 2 runs (96 atoms): 131 to 198 s each on 4 vCPUs (AMD EPYC).", "one phase's r²SCAN+rVV10 relaxations in our DFT code as a clamped film, with starts and steps from PET-MAD (96 atoms): 121 s on 4 vCPUs (AMD EPYC).", "r²SCAN+rVV10 relaxations and responses to fields and strains, for 1 phase, in our DFT code (96 atoms): 116 s on one H200.", "the phases relaxed again in r²SCAN, in our DFT code, with steps from PET-MAD (96 atoms): 135 s on 8 vCPUs (AMD EPYC).", "r²SCAN relaxations and responses to fields and strains, for 1 phase, in our DFT code (96 atoms): 80 s on one H200.", "the phases relaxed again in PBEsol, in our DFT code, with steps from PET-MAD (96 atoms): 84 s on 8 vCPUs (AMD EPYC).", "PBEsol relaxations and responses to fields and strains, for 1 phase, in our DFT code (96 atoms): 79 s on one H200.", "the phases relaxed again in LDA, in our DFT code, with steps from PET-MAD (96 atoms): 81 s on 8 vCPUs (AMD EPYC).", "LDA relaxations and responses to fields and strains, for 1 phase, in our DFT code (96 atoms): 61 s on one H200.", "HSE06 single points in our DFT code, with a search for lower electronic states (96 atoms): 11 s on one H200."]}